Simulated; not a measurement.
{"formula": "TaMnB4", "space_group": "P6/mmm", "property": "relaxed structure and formation energy", "method": {"name": "r²SCAN", "program": "dft", "known_error": "On magnetic metals in our tests, it missed measured formation enthalpies by 0.08 eV per atom and volumes by 2% on average. Its competing phases and elements may have used any of our builds. Put on one zero, their energies agreed within 0.13 meV per atom in nine of ten, but about one magnetic run in fifty ended in another state."}, "notes": ["A learned potential took the relaxation's first steps, and DFT finished it. No distortion of lower symmetry was looked for, except any that an order of spins or orbitals brings, so the crystal may be unstable against one.", "The values with spin–orbit coupling rest on a further run, with no atom moved and the spins started along c. All the others leave it out.", "The hull is built from a list of measured and predicted phases of these elements, in the same method. Most of those were relaxed by a learned potential and then loosely by DFT, which in a few left the potential's cell as it was.", "In our tests the cohesive energies of 22 transition metals missed by 0.4 eV per atom on average, and a compound carries its elements' errors in proportion.", "The states at the Fermi level are averaged over about 0.1 eV.", "The formation energy is relative to bcc Ta, antiferromagnetic δ-Mn (lower in r²SCAN than its usual form) and α-rhombohedral B.", "Our list of phases has no other structure of this formula, so none was compared.", "r²SCAN can give a metal moments that are too large, or that the real one lacks, and can choose the wrong order."], "structure": {"cell": {"a": 3.032, "c": 6.452}, "sites": [["Ta", "1a", 0, 0, 0], ["Mn", "1b", 0, 0, 0.5], ["B", "4h", "1/3", "2/3", 0.261]], "relaxed_in": "r²SCAN", "before_relaxation": {"source": "a calculated one from the Open Quantum Materials Database", "space_group": "P6/mmm", "cell": {"a": 3.049, "c": 6.293}, "sites": [["Ta", "1a", 0, 0, 0], ["Mn", "1b", 0, 0, 0.5], ["B", "4h", "1/3", "2/3", 0.2655]]}}, "values": {"formation_energy_eV_per_atom": -0.516, "energy_above_hull_meV_per_atom": 50, "cohesive_energy_eV_per_atom": 6.51, "band_gap_eV": 0.0, "states_at_fermi_level_per_eV_per_atom": 0.28, "unenhanced_sommerfeld_coefficient_mJ_per_K2_per_mol_of_atoms": 0.66, "density_g_per_cm3": 9.02, "volume_Å3_per_atom": 8.56, "magnetic_order": "ferromagnetic", "kind_of_order_is_decided_in_this_method": true, "net_moment_μB_per_formula_unit": 2.9, "formation_energy_with_spin_orbit_eV_per_atom": -0.514, "band_gap_with_spin_orbit_eV": 0.0, "states_at_fermi_level_with_spin_orbit_per_eV_per_atom": 0.28, "dimensions_of_bonding": 3, "is_polar": false, "nearest_neighbours_Å": {"B–B": 1.75, "Mn–B": 2.33, "Ta–B": 2.43}, "neighbours": {"Ta": "12 B at 2.43 Å, 6 Ta at 3.03 Å and 2 Mn at 3.23 Å", "Mn": "12 B at 2.33 Å, 6 Mn at 3.03 Å and 2 Ta at 3.23 Å", "B": "3 B at 1.75 Å, 3 Mn at 2.33 Å and 3 Ta at 2.43 Å"}, "lowest_mixture_of_other_formulas": [{"formula": "Ta5B12", "space_group": "R-3m", "share_of_atoms": 0.567, "formation_energy_eV_per_atom": -0.711, "structure_is_from": "our own calculations"}, {"formula": "MnB", "space_group": "Pnma", "share_of_atoms": 0.267, "formation_energy_eV_per_atom": -0.468, "structure_is_from": "the Materials Project"}, {"formula": "MnB4", "space_group": "Pnnm", "share_of_atoms": 0.167, "formation_energy_eV_per_atom": -0.236, "structure_is_from": "the Materials Project"}], "energy_above_that_mixture_meV_per_atom": 50}, "notes_on_the_results": {"notes": ["The relaxed crystal is itself among the listed phases, one from OQMD."]}, "run_times": {"relaxation_and_ground_state": ["The learned potential PET-OMat, first guess at the structure, which DFT may not use (6 atoms): 9 s on 4 vCPUs (AMD EPYC).", "r²SCAN single point, 7 runs: from 5 s (6 atoms, 256 k-points, spin-polarised) to 13 s (6 atoms, 2,048 k-points, spin-polarised) on 4 vCPUs (AMD EPYC), summing to 61 s.", "r²SCAN single point, 5 runs (spin-polarised): from 6 s (12 atoms, 1,024 k-points) to 18 s (24 atoms, 288 k-points, light settings) on 16 vCPUs (AMD EPYC), summing to 59 s.", "r²SCAN relaxation (6 atoms, 864 k-points, spin-polarised, 7 steps): 18 s on 4 vCPUs (AMD EPYC).", "r²SCAN relaxation, 5 runs (spin-polarised): from 8 s (6 atoms, 2,048 k-points, 4 steps) to 26 s (24 atoms, 180 k-points, 7 steps) on 16 vCPUs (AMD EPYC), summing to 81 s.", "r²SCAN single point with band energies (6 atoms, 2,048 k-points, bands at 320 k-points, spin-polarised): 8 s on 16 vCPUs (AMD EPYC).", "r²SCAN single point with density of states (6 atoms, 500 k-points, 4,000-point k-mesh for the density of states, spin-polarised): 11 s on 4 vCPUs (AMD EPYC).", "r²SCAN+SOC single point with density of states (6 atoms, 500 k-points, 4,000-point k-mesh for the density of states): 11 s on 16 vCPUs (AMD EPYC).", "Together these used 49 vCPU-minutes."]}}